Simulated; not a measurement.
{"formula": "YP5", "space_group": "P2_1/m", "property": "Seebeck coefficient against doping and temperature", "of": {"carriers": "electrons"}, "method": {"name": "Boltzmann equation at a constant relaxation time, on HSE06's bands with spin–orbit coupling, as our own script fitted them to its levels and r²SCAN's", "program": "The DFT code and BoltzTraP2 26.3.1", "known_error": "In our tests on 16 doped crystals with gaps under 1 eV in r²SCAN, it missed 66 measured coefficients by 20 μV/K in the median, and nine in ten by under 70. Our checks add no k-points between the lines that a note describes, so a value can occasionally be off by several times what they show, above all where many bands cross near an edge, as in a supercell."}, "notes": ["Each mass is that of one parabolic band with as many electrons and the same conductivity or Seebeck coefficient. Those are of the electrons alone, and count the undoped crystal's own among them.", "The values without an axis are for grains of all orientations side by side. In so low a symmetry the axes are the conductivity's principal ones, which are found anew at each doping and temperature.", "While one sign of carrier conducts, the coefficient depends on how the relaxation time changes with energy, and not on its length. The second set of values has scattering in proportion to the density of states, which in doped crystals missed measurements by more, nearly always falling short, and sometimes had the wrong sign.", "Doping only moves the Fermi level in the static crystal's bands, which is crude at 10²¹ per cm³. Phonon drag and polarons are left out, and whether the crystal can be so doped or so heated isn't calculated."], "caution": "Some of these results are doubtful; see the notes after them.", "values": {"net_doping_per_cm3": [1e+18, 1e+19, 1e+20, 1e+21], "seebeck_coefficient_microvolt_per_K": {"300 K": [-424, -229, -71, null], "600 K": [-504, -309, -130, null], "900 K": [-360, -357, -177, null]}, "seebeck_coefficient_with_scattering_by_density_of_states_microvolt_per_K": {"300 K": [-395, -201, -50, null], "600 K": [-468, -273, -94, null], "900 K": [-403, -312, -126, null]}, "seebeck_coefficient_by_axis_microvolt_per_K": {"best conducting": {"300 K": [-421, -226, -71, null], "600 K": [-502, -308, -130, null], "900 K": [-383, -357, -176, null]}, "second": {"300 K": [-419, -224, -66, null], "600 K": [-496, -301, -121, null], "900 K": [-398, -345, -162, null]}, "third": {"300 K": [null, null, null, null], "600 K": [null, null, null, null], "900 K": [-252, null, -199, null]}}, "conductivity_over_relaxation_time_1e18_per_ohm_m_s": {"300 K": [0.06, 0.6, 6.0, null], "600 K": [0.06, 0.6, 5.9, null], "900 K": [0.11, 0.59, 5.8, null]}, "conductivity_over_relaxation_time_by_axis_1e18_per_ohm_m_s": {"best conducting": {"300 K": [0.091, 0.91, 8.8, null], "600 K": [0.089, 0.89, 8.7, null], "900 K": [0.15, 0.87, 8.5, null]}, "second": {"300 K": [0.064, 0.63, 5.9, null], "600 K": [0.061, 0.6, 5.6, null], "900 K": [0.097, 0.57, 5.3, null]}, "third": {"300 K": [null, null, null, null], "600 K": [null, null, null, null], "900 K": [0.067, null, 3.5, null]}}, "undoped_seebeck_coefficient_microvolt_per_K": {"300 K": null, "600 K": -216, "900 K": -199}, "undoped_seebeck_coefficient_with_scattering_by_density_of_states_microvolt_per_K": {"300 K": null, "600 K": -386, "900 K": -339}, "undoped_seebeck_coefficient_by_axis_microvolt_per_K": {"best conducting": {"300 K": null, "600 K": -266, "900 K": -224}, "second": {"300 K": -592, "600 K": -382, "900 K": -318}, "third": {"300 K": null, "600 K": null, "900 K": null}}, "undoped_conductivity_over_relaxation_time_1e18_per_ohm_m_s": {"300 K": 1.8e-06, "600 K": 0.0043, "900 K": 0.078}, "undoped_conductivity_over_relaxation_time_by_axis_1e18_per_ohm_m_s": {"best conducting": {"300 K": 2.4e-06, "600 K": 0.0059, "900 K": 0.11}, "second": {"300 K": 1.7e-06, "600 K": 0.0039, "900 K": 0.067}, "third": {"300 K": null, "600 K": 0.0031, "900 K": 0.057}}, "undoped_carriers_of_each_sign_per_cm3": {"300 K": 18000000000000.0, "600 K": 4.7e+16, "900 K": 9.2e+17}, "fermi_level_above_the_conduction_band_bottom_eV": {"300 K": [-0.07, 0.0, 0.13, null], "600 K": [-0.18, -0.06, 0.12, null], "900 K": [-0.28, -0.13, 0.09, null]}, "conductivity_mass_in_electron_masses": {"300 K": [0.47, 0.47, 0.47, null], "600 K": [0.47, 0.47, 0.48, null], "900 K": [0.48, 0.48, 0.49, null]}, "seebeck_mass_in_electron_masses": {"300 K": [0.58, 0.57, 0.53, null], "600 K": [0.55, 0.55, 0.54, null], "900 K": [0.55, 0.55, 0.56, null]}, "highest_power_factor_over_relaxation_time_1e10_W_per_m_K2_s": {"300 K": 3.7, "600 K": 10, "900 K": 20}, "doping_at_that_power_factor_per_cm3": {"300 K": 3e+19, "600 K": 5e+20, "900 K": 4e+20}, "seebeck_coefficient_at_that_power_factor_microvolt_per_K": {"300 K": -146, "600 K": -61, "900 K": -94}, "with_a_coefficient_of_at_least_100_microvolt_per_K": {"highest_power_factor_over_relaxation_time_1e10_W_per_m_K2_s": {"600 K": 10, "900 K": 20}, "doping_at_that_power_factor_per_cm3": {"600 K": 1e+20, "900 K": 4e+20}, "seebeck_coefficient_at_that_power_factor_microvolt_per_K": {"600 K": -132, "900 K": -100}}, "gap_of_these_bands_eV": 0.7}, "structure": {"cell": {"a": 4.97, "b": 9.419, "c": 5.367, "beta": 102.24}, "sites": [["Y", "2e", 0.003, 0.25, 0.3475], ["P", "2e", 0.2809, 0.25, 0.8936], ["P", "4f", 0.2881, 0.5287, 0.4035], ["P", "4f", 0.3847, 0.5919, 0.0456]], "relaxed_in": "r²SCAN", "starting_structure": "a calculated one from the Materials Project"}, "ground_state": {"method": "r²SCAN", "program": "dft", "energy_above_hull_meV_per_atom": 0, "magnetic_order": "none"}, "notes_on_the_results": {"notes": ["The bands are r²SCAN's, corrected by a fit to HSE06's own levels at 58 k-points. Near the edges the fit misses a point that is left out of it by about 2 meV, on average.", "The bands have a gap of 0.70 eV, against a gap of 0.33 eV in r²SCAN with spin–orbit coupling.", "Within 0.3 eV of their bottom, the conduction bands have minima at the zone-boundary point k = (0, 0, 0.5) (one valley). Here k is in the reciprocal axes of the conventional cell. Valleys with a barrier of under 15 meV between them count as one. Where two bands cross, the interpolation can make the crossing look like a valley.", "The sums count the calculated bands' states within 1.2 eV of the band edges, with BoltzTraP2's limit on the Fermi function's argument (fd._FD_XMAX) set to 60. For the second set, our script finds the mean squared velocity at each energy in bins of 0.005 meV, on up to eight randomly shifted k-meshes.", "BoltzTraP2 interpolated the bands from 755 k-points that symmetry leaves distinct, and misses further points near the edges by about 1 meV. The crystal's lattice planes lie up to 9.4 Å apart, so each k-point near a band edge was put on a line of 12 across the zone, at right angles to those planes. As a check, the sums were repeated with lines of half as many, and with a Fourier series that is smoother from one line to the next, each time with other random shifts. That changes the given tables of Seebeck coefficients and conductivities by 5% or less, with a coefficient's size taken as at least 86 μV/K and at most 500. Any that it changes by over 5%, or doesn't give, is null, as is an axis's coefficient wherever its conductivity is. So is any mass or power factor that rests on one, or itself changes by over 10%, or whose best doping isn't settled.", "The undoped crystal's own electrons and holes change the coefficient by 10 μV/K or more up to 10¹⁸ per cm³ at 900 K, and the second set's often at heavier doping and lower temperature too. Those values hang on the gap, and on giving electrons and holes the same relaxation time.", "The undoped values hang on the gap, and the coefficient above all on the assumption that electrons and holes have the same relaxation time. At 300 and 600 K they hold only for a perfect crystal, since a real one's defects can outnumber so few carriers.", "A Seebeck coefficient is also null where the Fermi level would lie over 0.5 eV beyond the gap, which wasn't calculated.", "The highest power factor is sought among the dopings of 10¹⁷ to 10²¹ per cm³ that give the coefficient the carriers' own sign, and leave the Fermi level within 0.5 eV of the gap. At 600 and 900 K its coefficient is under 100 μV/K in size, so the carriers' own conduction of heat would leave a poor thermoelectric.", "The remaining notes are on the crystal's structure and ground state.", "In r²SCAN, a gap as narrow as this crystal's is often half the real one, or less."]}, "run_times": {"this_property": ["r²SCAN+SOC single point with band energies, 8 runs (12 atoms, 90 k-points): from 10 s (bands at 4 k-points) to 98 s (bands at 159 k-points) on 16 vCPUs, summing to 4.7 min.", "Gaussian-process model of a hybrid's correction to the bands, 3 runs: 1 s each on 4 vCPUs (AMD EPYC), summing to 3 s.", "HSE06+SOC single point with band energies, 2 runs (12 atoms, 20 k-points, light settings): 2.0 min (bands at 20 k-points) and 2.5 min (bands at 27 k-points) on 16 vCPUs (AMD EPYC).", "BoltzTraP2, band interpolation and Boltzmann transport, 3 runs (12 atoms, 7 bands): from 8 s (755 irreducible k-points) to 11 s (521 irreducible k-points) on 4 vCPUs (AMD EPYC), summing to 28 s.", "BoltzTraP2, band interpolation and search for valleys (12 atoms, 7 bands, 283 irreducible k-points): 3 s on 4 vCPUs (AMD EPYC).", "Together these used 2.5 vCPU-hours."]}}